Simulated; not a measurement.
{"formula": "Ca3AuAl3Si2", "space_group": "P-62m", "property": "surface energy and work function", "of": {"face": "(1 0 -1 0)", "termination": "Ca, with Si at 0.57 Å beneath it as cut"}, "method": {"name": "r²SCAN on a slab", "program": "dft", "known_error": "In our r²SCAN tests, work functions were 0.2 eV too low on average and up to 0.7 (37 faces of 16 crystals), and five elements' mean surface energies within 21% of measurement; compounds' are untested."}, "notes": ["The surface stress is rough: in our test on one face of a metal, it went from 0.8 to 1.9 N/m with the mesh and the thickness.", "The cut breaks 13.2 Ca–Al (3.17 Å), 13.2 Ca–Ca (3.58 Å), 13.2 Ca–Si (3.01 Å) and 6.6 Al–Si (2.69 Å) bonds per nm², for the two new faces together.", "The slab is bare and stoichiometric. A learned potential (PET-OMat) chose its cut and starting positions, from which r²SCAN relaxed it. A reconstruction may have been missed, and no other thickness was tried.", "The values leave out spin–orbit coupling."], "structure": {"cell": {"a": 6.934, "c": 4.382}, "sites": [["Ca", "3f", 0.4274, 0, 0], ["Au", "1a", 0, 0, 0], ["Al", "3g", 0.7585, 0, 0.5], ["Si", "2d", "1/3", "2/3", 0.5]], "relaxed_in": "r²SCAN", "starting_structure": "a calculated one from the Alexandria database", "slab": {"atoms": 27, "thickness_A": 18.0, "surface_cell": {"a": 4.38, "b": 6.93, "gamma": 90.0}}}, "values": {"surface_energy_J_per_m2": 1.1, "work_function_eV": 2.9, "tensile_surface_stress_averaged_over_directions_N_per_m": 0.9, "outer_atoms_move_out_from_slab_middle_A": {"Ca": 0.03}}, "ground_state": {"method": "r²SCAN", "program": "dft", "energy_above_hull_meV_per_atom": 0, "magnetic_order": "none"}, "run_times": {"this_property": ["The learned potential PET-OMat, first guess at the structure, which DFT may not use (9 atoms): 7 s on 4 vCPUs (AMD EPYC).", "The learned potential PET-OMat, screening and relaxations of candidate slabs, 4 runs (at most 112 atoms): from 22 s (1 face) to 4.7 min (11 faces) on 16 vCPUs (AMD EPYC), summing to 6.6 min.", "r²SCAN relaxation in a fixed cell, 4 runs (cell with vacuum): from 18 s (27 atoms, 36 k-points, 4 steps) to 84 s (54 atoms, 15 k-points, 5 steps) on 16 vCPUs (AMD EPYC), summing to 3.1 min.", "r²SCAN single point, 5 runs: from 18 s (27 atoms, 64 k-points, cell with vacuum) to 85 s (54 atoms, 35 k-points, cell with vacuum) on 16 vCPUs (AMD EPYC), summing to 4.0 min.", "r²SCAN single point, 3 runs (9 atoms): from 15 s (960 k-points) to 1.7 min (1,064 k-points) on 4 vCPUs (AMD EPYC), summing to 2.8 min.", "Together these used 3.9 vCPU-hours.", "These runs were for 4 cuts of its faces together."]}}